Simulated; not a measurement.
{"formula": "PtPb", "space_group": "P6_3/mmc", "property": "relaxed structure and ground state", "method": {"name": "revPBE", "program": "dft", "in_general": "The crystal is relaxed with density functional theory in a plane-wave PAW code, using revPBE, a GGA functional, with spin. DFT starts from a learned potential's guess (PET-MAD or PET-OMat) where that lies near the starting structure, and from the starting structure too where the guess goes far. A few collinear magnetic orders are tried wherever a moment survives, and the relaxation keeps the starting symmetry unless such an order lowers it. All this is at 0 K, for perfectly ordered crystals, without zero-point energy, spin–orbit coupling, a Hubbard U or long-range dispersion forces."}, "values": {"volume_Å3_per_atom": 23.6, "density_g_per_cm3": 14.15, "formation_energy_eV_per_atom": -0.222, "band_gap_eV": 0.0, "magnetic_order": "none"}, "structure": {"cell": {"a": 4.419, "c": 5.583}, "sites": [["Pt", "2a", 0, 0, 0], ["Pb", "2c", "1/3", "2/3", 0.25]], "relaxed_in": "revPBE", "starting_structure": "a calculated one from the Materials Project", "before_relaxation": {"space_group": "P6_3/mmc", "cell": {"a": 4.327, "c": 5.525}, "sites": [["Pt", "2a", 0, 0, 0], ["Pb", "2c", "1/3", "2/3", 0.25]]}}, "notes_on_the_results": {"notes": ["Relaxed PtPb: space group P6_3/mmc, 4 atoms in the primitive cell, 23.60 Å³ per atom, 14.15 g/cm³", "Neighbours: Pt has 2 Pt at 2.79 Å and 6 Pb at 2.91 Å. Pb has 6 Pt at 2.91 Å. The shortest Pb–Pb distance is 3.78 Å.", "Formation energy: −0.222 eV per atom, from fcc Pt (space group Fm-3m) and fcc Pb (space group Fm-3m).", "Magnetism: no moments. No lower state came from starting with parallel spins.", "Band gap (revPBE): none, so it is a metal. The density of states at the Fermi level, averaged over about 0.1 eV, is 0.54 per eV per atom."]}, "run_times": {"this_calculation": ["revPBE single point, 4 runs (4 atoms): from 4 s (108 k-points, spin-polarised) to 4 s (448 k-points, spin-polarised, light settings) on 4 vCPUs (AMD EPYC), summing to 16 s.", "revPBE relaxation, 2 runs (4 atoms): 9 s (567 k-points, 5 steps) and 11 s (2,700 k-points, 4 steps) on 4 vCPUs (AMD EPYC).", "revPBE single point with band energies (4 atoms, 567 k-points, bands at 201 k-points): 7 s on 4 vCPUs (AMD EPYC).", "Together these used 2.9 vCPU-minutes."]}}